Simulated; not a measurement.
{"formula": "La3MnCo8", "space_group": "R3m", "property": "plasma frequency and Fermi velocity", "method": {"name": "r²SCAN", "program": "The DFT code and BoltzTraP2 26.3.1", "known_error": "In our tests on 28 metals, its plasma frequencies missed the measured ones by 13% in the median and were mostly too high, most of all in the magnets Fe and FeSn, at 1.7 and 2.6 times the measured."}, "notes": ["BoltzTraP2 interpolated the bands from 484 irreducible k-points. The sums over the Fermi surface are at 300 K, without spin–orbit coupling. The plasma frequency is Drude's, unscreened. All electrons are taken to have one mean free path λ, which isn't calculated. Correlations that make electrons heavier are left out.", "These are the figures of the magnetic order that is given, and can change much with that order.", "The remaining notes are on the crystal's structure and ground state.", "r²SCAN puts the magnetic metals Cr, Fe and Co too low in energy beside many of their compounds, so one that has been made can seem unstable, most of all where that element is among its competing phases.", "r²SCAN can give a metal moments that are too large, or that the real one lacks, and can choose the wrong order."], "values": {"plasma_frequency_eV": 1.73, "rms_fermi_velocity_1e5_m_per_s": 1.51, "resistivity_times_mean_free_path_1e-16_ohm_m2": 27.9, "lowest_plasma_frequency_eV": 1.0, "highest_plasma_frequency_eV": 1.99, "resistivity_times_mean_free_path_along_best_axis_1e-16_ohm_m2": 21.9, "resistivity_times_mean_free_path_along_worst_axis_1e-16_ohm_m2": 62.6}, "structure": {"cell": {"a": 4.957, "c": 26.856}, "sites": [["La", "3a", 0, 0, 0], ["La", "3a", 0, 0, 0.1245], ["La", "3a", 0, 0, 0.5076], ["Mn", "3a", 0, 0, 0.6218], ["Co", "3a", 0, 0, 0.3105], ["Co", "3a", 0, 0, 0.8146], ["Co", "9b", 0.1647, 0.8353, 0.9022], ["Co", "9b", 0.1661, 0.8339, 0.3944]], "relaxed_in": "r²SCAN", "starting_structure": "a guess, made by putting other elements into a known structure and scaling its cell"}, "ground_state": {"method": "r²SCAN", "program": "dft", "energy_above_hull_meV_per_atom": 147, "magnetic_order": "antiferromagnetic"}, "notes_on_the_results": {"notes": ["The plasma frequency is 1.99 eV in the ab plane and 1.00 along c, with a root mean square of 1.73. On their own k-mesh, these sums have 0.80 states per eV and atom at the Fermi level.", "The resistivity times λ is 21.9 × 10⁻¹⁶ Ω m² in the ab plane and 62.6 along c, with a harmonic mean of 27.9."]}, "run_times": {"this_property": ["r²SCAN single point with band energies, 12 runs (24 atoms, 256 k-points, spin-polarised): from 64 s (bands at 28 k-points) to 7.0 min (bands at 160 k-points) on 16 vCPUs, summing to 39 min.", "BoltzTraP2, band interpolation and Boltzmann transport, 4 runs (24 atoms): from 5 s (28 bands, 28 irreducible k-points) to 8 s (30 bands, 484 irreducible k-points) on 4 vCPUs (Intel Xeon), summing to 26 s.", "Together these used 10 vCPU-hours."]}}